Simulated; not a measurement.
{"formula": "Rb2KSnF8", "space_group": "P2/m", "property": "magnetic ground state among collinear orders", "method": {"name": "r²SCAN", "program": "dft", "known_error": "On insulators without a U in our tests, it told rightly whether a magnet has a net moment or is an antiferromagnet in 124 of 135, missed measured ordered moments by 0.4 μB on average, and gave an order to 9 of 22 that really have none. Its competing phases and elements may have used any of our builds. Put on one zero, their energies agreed within 0.13 meV per atom in nine of ten, but about one magnetic run in fifty ended in another state."}, "notes": ["The moments are spins alone, and a site's is that within a sphere whose radius is about 0.4 of its atom's shortest bond.", "A label such as F1 counts that element's sites, in the structure's order.", "The values with spin–orbit coupling rest on a further run, with no atom moved and the spins started along c. All the others leave it out.", "Where the moments lie on non-metals, the gap in r²SCAN can be far narrower than a hybrid functional's."], "caution": "Some of these results are doubtful; see the notes after them.", "structure": {"cell": {"a": 5.129, "b": 7.944, "c": 5.741, "beta": 94.71}, "sites": [["Rb", "2i", 0, 0.2633, 0], ["K", "1g", 0.5, 0, 0.5], ["Sn", "1h", 0.5, 0.5, 0.5], ["F", "2m", -0.0019, 0, 0.3293], ["F", "2n", 0.1563, 0.5, 0.3218], ["F", "4o", 0.4056, 0.3159, 0.7123]], "relaxed_in": "r²SCAN", "starting_structure": "a calculated one from the Alexandria database"}, "values": {"magnetic_order": "ferromagnetic", "kind_of_order_is_decided_in_this_method": false, "net_moment_μB_per_formula_unit": 1.0, "magnetisation_T": 0.05, "site_moments_μB": {"F1": 0.48}, "with_spin_orbit": {"sizes_of_spin_moments_μB": {"F": {"from": 0.0, "to": 0.48}}, "net_spin_moment_μB_per_formula_unit": 1.0}, "without_it_on_the_same_k_points": {"sizes_of_spin_moments_μB": {"F": {"from": 0.0, "to": 0.48}}, "net_spin_moment_μB_per_formula_unit": 1.0}}, "ground_state": {"method": "r²SCAN", "program": "dft", "energy_above_hull_meV_per_atom": 59}, "notes_on_the_results": {"notes": ["The lowest orders that were compared lie within 1 meV per magnetic atom of each other, so in this method the crystal would order only below about 10 K, if at all, unless other pairs of spins couple more strongly.", "The magnetic order is undecided, since the lowest states are too close to rank with confidence. One of them has opposed spins and no net moment, and the values are for another.", "This is the lowest state found from 17 collinear starts. With the full k-points, and relaxed only where that promised a gain, the best other state, in which the share of F1–F1 pairs that are opposed is all at 3.78 Å, all at 5.13 Å and all at 7.94 Å, lies within 0.1 meV per magnetic atom of it. The gap depends on the order: in r²SCAN and on the same k-points, another state, with opposed spins and no net moment, has a gap that is 0.09 eV wider. The atoms that count as magnetic here are 1/4 of the F."]}}